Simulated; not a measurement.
{"formula": "Tb6OsI10", "space_group": "P-1", "property": "lattice thermal conductivity", "of": {"temperature_K": 600}, "method": {"name": "the phonons' Boltzmann equation with three-phonon, four-phonon and isotope scattering but none by electrons or spins, and wave-like tunnelling between branches, on forces from r²SCAN+rVV10", "program": "Our DFT code, phono3py 4.13 and FourPhonon 1.3, with our own scripts for the force constants", "known_error": "In our test of r²SCAN near 300 K on 7 crystals with such strongly damped phonons, it was typically a factor of 1.4 from the measured value, and mostly too low. None of those was a metal or a magnet, or held hydrogen."}, "notes": ["The crystal is taken as perfectly ordered, and any mixing of its elements on one kind of site, as in a solid solution, would usually lower the conductivity, and greatly if their masses differ widely.", "The conductivity is a mean over directions, for the perfect lattice as it is at 0 K, whether or not that survives to this temperature.", "The force constants were fitted to the forces in 134 randomly displaced supercells, without the long-range forces of Born charges, which need a gap.", "The forces are those of the ferromagnetic state that was calculated, at 0 K. Heat that the spins carry is left out, and so is their scattering of phonons. That scattering would lower the lattice's part, above all where the spins are disordered.", "The strongest bonds set the cubic forces' share, which says little of a loosely held atom.", "The carriers' medians are weighted by the heat that each mode carries, and that of the free path needn't be the product of the other two. These medians follow whichever modes still carry the heat, so more scattering can raise them.", "Branches are counted from the lowest at each wavevector.", "The phonons' mesh has 441 wavevectors, and a listed mode's share of the heat is that of all its equivalent wavevectors together. The modes nearest Γ also stand for the longer waves that the mesh misses, so their shares, and those of the lowest frequencies, depend on the mesh.", "Tunnelling between branches is in the conductivity, and is left out of the shares of the heat and of the medians.", "The 4f levels of Tb, which scatter phonons and hold heat in a real crystal, are left out.", "An element's sites are numbered in the order in which the structure lists them.", "The heat capacity and the diffusivity too are the vibrations' alone.", "The supercells' electrons are smeared by 0.2 eV, which weakens any anomaly that comes from the Fermi surface.", "Wavevectors q are in the reciprocal axes of the conventional cell.", "Our tests of these vibrations against measurement had no crystal with a partly filled 4f shell in the core.", "The values leave out spin–orbit coupling.", "The remaining notes are on the crystal's structure and ground state.", "Tb is calculated as trivalent, with its 4f electrons held in the core, so their moment and levels are left out. Its PAW file is pslibrary's, regenerated with an added f projector that was set by agreement with VASP.", "The ground state leaves out spin–orbit coupling, which may narrow or close its gap.", "r²SCAN+rVV10 can choose the wrong magnetic order, or give one to a crystal that really has none."], "caution": "Some of these results are doubtful; see the notes after them.", "values": {"conductivity_W_per_m_K": 0.39, "conductivity_by_axis_W_per_m_K": {"a": 0.47, "b": 0.39, "c": 0.38}, "principal_conductivities_W_per_m_K": [0.3, 0.4, 0.48], "isotopically_pure_conductivity_W_per_m_K": 0.39, "conductivity_in_100_nm_grains_W_per_m_K": 0.33, "conductivity_by_axis_within_one_100_nm_grain_W_per_m_K": {"a": 0.4, "b": 0.33, "c": 0.32}, "frequency_below_which_heat_is_carried_in_100_nm_grains_cm-1": {"50%": 21, "90%": 61}, "percent_of_heat_by_the_lowest_three_branches_in_100_nm_grains": 78, "lattice_thermal_diffusivity_mm2_per_s": 0.35, "isochoric_heat_capacity_MJ_per_m3_K": 1.12, "heat_carriers": {"median_free_path_nm": 15, "median_speed_km_per_s": 1.3, "median_lifetime_ps": 10.0, "percent_of_heat_capacity_that_carries_half_the_heat": 0.63}, "frequency_below_which_heat_is_carried_cm-1": {"50%": 19, "90%": 55}, "percent_of_heat_by_frequency_cm-1": {"0 to 10": 14, "10 to 20": 39, "20 to 30": 26, "30 to 40": 7, "40 to 50": 3, "50 to 60": 3, "60 to 70": 1, "70 to 80": 0, "80 to 90": 1, "90 to 100": 1, "over 100": 5}, "percent_of_heat_by_branch": {"1": 31, "2": 28, "3": 24, "4": 2, "5": 1, "6": 1, "7 to 51": 13}, "modes_that_carry_the_most_heat": [{"branch": 3, "at": "q = (0, 0, 1/7)", "equivalent_wavevectors": 2, "frequency_cm-1": 14, "speed_km_per_s": 2.6, "lifetime_ps": 18, "percent_of_heat": 2.2}, {"branch": 2, "at": "q = (1/9, 0, 0)", "equivalent_wavevectors": 2, "frequency_cm-1": 7, "speed_km_per_s": 1.4, "lifetime_ps": 63, "percent_of_heat": 2.0}, {"branch": 3, "at": "q = (1/9, 0, 0)", "equivalent_wavevectors": 2, "frequency_cm-1": 13, "speed_km_per_s": 2.5, "lifetime_ps": 19, "percent_of_heat": 2.0}, {"branch": 3, "at": "q = (0, 1/7, 0)", "equivalent_wavevectors": 2, "frequency_cm-1": 14, "speed_km_per_s": 2.6, "lifetime_ps": 16, "percent_of_heat": 1.8}, {"branch": 3, "at": "q = (0, 1/7, −1/7)", "equivalent_wavevectors": 2, "frequency_cm-1": 17, "speed_km_per_s": 2.6, "lifetime_ps": 15, "percent_of_heat": 1.8}, {"branch": 1, "at": "q = (0, 1/7, 0)", "equivalent_wavevectors": 2, "frequency_cm-1": 7, "speed_km_per_s": 1.3, "lifetime_ps": 56, "percent_of_heat": 1.8}, {"branch": 1, "at": "q = (0, 0, 1/7)", "equivalent_wavevectors": 2, "frequency_cm-1": 7, "speed_km_per_s": 1.3, "lifetime_ps": 58, "percent_of_heat": 1.8}, {"branch": 3, "at": "q = (1/9, −1/7, 0)", "equivalent_wavevectors": 2, "frequency_cm-1": 16, "speed_km_per_s": 2.5, "lifetime_ps": 14, "percent_of_heat": 1.6}], "heat_capacity_weighted_anharmonic_linewidth_percent_of_frequency": 4.9, "that_linewidth_without_four_phonon_scattering_percent": 3.3, "cubic_forces_at_classical_thermal_displacements_percent_of_harmonic": 26, "four_phonon_percent_of_heat_carrying_phonons_scattering": 13, "tunnelling_percent_of_conductivity": 23}, "structure": {"cell": {"a": 7.635, "b": 9.559, "c": 9.576, "alpha": 107.63, "beta": 97.19, "gamma": 105.31}, "sites": [["Tb", "2i", 0.0292, 0.7147, 0.9153], ["Tb", "2i", 0.1136, 0.039, 0.7586], ["Tb", "2i", 0.3625, 0.1312, 0.1721], ["Os", "1a", 0, 0, 0], ["I", "2i", 0.0885, 0.3709, 0.8149], ["I", "2i", 0.2028, 0.7302, 0.6403], ["I", "2i", 0.2695, 0.09, 0.4654], ["I", "2i", 0.3633, 0.4623, 0.2771], ["I", "2i", 0.4525, 0.8112, 0.094]], "relaxed_in": "r²SCAN+rVV10", "starting_structure": "a calculated one from the Materials Project"}, "ground_state": {"method": "r²SCAN+rVV10", "program": "our DFT code", "energy_above_hull_meV_per_atom": 0, "magnetic_order_without_4f_moments": "ferromagnetic", "kind_of_order_is_decided_in_this_method": false}, "notes_on_the_results": {"notes": ["The direction of the lowest principal value lies 34° from the normal to a and c.", "In r²SCAN+rVV10 the crystal has no gap, or one of under 0.1 eV. Heat that electrons carry, which is most of a good metal's, is left out, and so is their scattering of phonons. In our test, InAs, InSb and black phosphorus, whose calculated gaps are under 0.1 eV, came within 13% of their measured conductivities. Cu, TiC and θ-TaN came within 15% of the lattice's part in published calculations that have that scattering, but W was 4 times as high. Al was about 2 to 3.5 times as high as published even without it. TiN, HfN, TaC and NbC, which were checked for their high values, were 4 to 9 times as high as published lattice parts.", "The conductivity would be 14% higher without four-phonon scattering, and unchanged in the relaxation-time approximation.", "Our own correction for the longest sound waves, which phono3py's mesh samples poorly, gives 12% of the conductivity.", "The grains' walls are taken to scatter every phonon. The conductivity in grains includes 0.09 W/(m K) of tunnelling, which was calculated again with the walls' scattering added to the modes' widths. The values by axis within one grain include tunnelling.", "Tunnelling isn't calculated again for the mean values without four-phonon scattering and with one isotope of each element, but is held at 0.09 W/(m K).", "By the fitted force constants, the lowest optical mode at Γ is 35 cm⁻¹, with 99% of its kinetic energy on I (46% on I1 and 29% on I4); and the lowest mode of the waves that double the cell, at q = (0, 0, 1/2), is 19 cm⁻¹, with 47% of its kinetic energy on I (13% on I1 and 12% on I5) and 44% on Tb (16% on Tb1 and 15% on Tb3). Under 40 cm⁻¹ the fit can be off by tens of cm⁻¹, and can hide a weak instability. A mode can be low because its atoms are heavy, so these shares needn't show which atom is held most loosely.", "At 600 K its phonons are strongly damped. Heat then also shifts their frequencies, which is left out, and can change the value by a third or more.", "A separate calculation of its harmonic spectrum, by frozen waves, found no imaginary mode at its own wavevectors.", "The remaining notes are on the crystal's structure and ground state.", "The magnetic order is undecided, since a rougher run with opposed spins, which are slight within the atomic spheres, ended near or below parallel spins and wasn't followed up.", "A further run in VASP shows that spin–orbit coupling may open, close or invert a gap in the ground state.", "In r²SCAN+rVV10, a gap as narrow as this crystal's is often half the real one, or less."]}, "run_times": {"this_property": ["Drawing of randomly displaced supercells: 2 s on 4 vCPUs (AMD EPYC).", "Our DFT code, r²SCAN+rVV10 single point, 146 runs (spin-polarised): from 75 s (51 atoms, 12 k-points) to 23 min (68 atoms, 18 k-points) on 16 vCPUs, summing to 10 h.", "phono3py and FourPhonon, phonon Boltzmann transport with three-phonon scattering and randomly sampled four-phonon processes, after a fit of force constants to given forces (17 atoms, 441 three-phonon q-points): 14 min on 16 vCPUs (AMD EPYC).", "Together these used 168 vCPU-hours."]}}